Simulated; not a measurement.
{"step": "Mo(Cp)* → Mo* + (Cp)*", "covered_by": "O*, 12 in the cell, or 10.7 a nm²", "abbreviations": {"Cp": "cyclopentadienyl, C5H5"}, "face": "Mo(110)", "about": "Part of a network of reactions for the thermal atomic layer deposition of Mo on itself. The slab was cut from the crystal at rev-vdW-DF2's lattice (a = 3.149 Å), and is 6.7 Å thick, with its lowest 50% of atoms held. In rev-vdW-DF2's tests of this slab with Cl, CO and an adatom, a finer k-mesh than the energies' moved an energy of adsorption by up to 0.03 eV (1.5%), a wider cell (where the site was the same) by 0.02 eV (0.8%), and more held layers by 0.02 eV (0.9%), where the percentages are of those energies' mean size. ", "method": "Plane-wave PAW DFT in our DFT code. rev-vdW-DF2 made the structures and vibrations, from starts that learned potentials proposed, and r²SCAN+rVV10, optB88-vdW and RPBE are single points on those structures. optB88-vdW is close kin to rev-vdW-DF2, so their agreement shows little. RPBE has no dispersion, so it binds large fragments too weakly, to the slab and to each other. A star marks what is adsorbed. Energies are electronic, with no zero-point energy unless they say so. PET-MAD ran with D3 dispersion. The slab is Mo64, with its lowest 32 atoms held, in a cell of 1.12 nm² by 25 Å, with a dipole correction. Its k-mesh is 2×2 shifted for structures and 3×3 for energies, which are extrapolated from a Gaussian smearing of 0.2 eV. Each energy had a search for lower electronic states. rev-vdW-DF2's also tested for a magnet, and the other methods have spin only where it found one. In a bond or a structure the slab's atoms are marked (s) and the layer's (l), and z is from the slab's highest atom under the layer alone. Atoms count as bonded within 1.22 times the sum of their covalent radii plus 0.1 Å, and hollows of different stacking aren't told apart. Wavenumbers are with the slab held still, so by the reduced mass the stretch of a bond to one of its atoms is too low, by up to about half where that atom is much the lighter. The layer is held still too, so the stretch of a heavy atom's bond to one of its light atoms can be several times too low. The layer's copies are spectators, and whatever the equation names is added to them. Every structure has that same count, which stay whole on the slab but are arranged anew, and its energy is taken against the layer alone, as its own search arranged it, which needn't be the lowest way. What is added can squeeze the spectators into the rest of a small cell, which can cost more than on a wide face at this coverage. Only a metal atom that is added, bare or in a complex, may bond to spectators, and not if one of its ligands is their like. Any other bond to one counts as another species, and so as another step. Whether such a layer would form, or last at a process's temperature, isn't tested here. Each reactant and product is at its lowest found, in a cell of its own with the whole layer.", "the_layer_alone_in_rev-vdW-DF2": {"copies_by_their_bonds": {"O to 3 Mo": 11, "O to 4 Mo": 1}}, "search": "The learned potential PET-MAD began 32 scans, tried tops in 32 further arrangements of the spectators, and refined the lowest. DFT tried 2 of its lowest paths, and a lower one may exist. Moves between sites, of the spectators too, are taken to be faster than the step.", "known_errors": ["Against 15 barriers of small molecules on Ru, Rh, Ir and NiAl, derived from measurements (three are those of functionals that match molecular beams, one of them RPBE), the mean absolute error was 0.41 eV (46% of the mean size) in rev-vdW-DF2, 0.50 (55%) in r²SCAN+rVV10, 0.35 (39%) in optB88-vdW and 0.16 (18%) in RPBE. On average rev-vdW-DF2 put the 7 from the gas 0.56 eV (77%) too low, the 5 splittings on the surface 0.29 eV (31%) too low and the 3 recombinations 0.28 eV (22%) too high. In rev-vdW-DF2, 29 differences between them of over 0.2 eV (0.87 on average) were 58% off, and 86% had the right sign. So rev-vdW-DF2 missed our pass mark (0.2 eV and 25%, with differences under 50% off and 85% right in sign). RPBE met it. Trends between faces are barely tested. No measured case had a halogen, a precursor or a large ligand, or was on Mo or a silicide.", "In all 26 whole reactions that were checked against tabulated enthalpies (of metal halides, carbonyls and RuO₄), all four methods put the way from the gaseous precursor to the film too far uphill, by a mean 1.6 to 1.9 eV a molecule (47% to 57% of the mean size). Their spread doesn't show this error, and how it's shared among the steps is unknown.", "That check is of clean faces. Among spectators only two values were checked, water's binding among O on Ru and CO's barrier to burning among O on Rh (with 0.44 of a layer, against the measured 0.5), and the mean absolute error was 0.18 eV (20% of the mean size) in rev-vdW-DF2, 0.33 (37%) in r²SCAN+rVV10, 0.18 (21%) in optB88-vdW and 0.27 (30%) in RPBE. These are too few for a pass.", "A lower arrangement may exist. A fragment that is no step's reactant has seldom had such a start.", "Of 161 random states and tops on covered faces, a search twice as long from another seed found one lower by over 0.1 eV for 29 (18%), by 1.12 eV at most, and only a higher one for 25. It found one for 1 of the 2 that had none.", "In 14 random cases with no spin in the narrower cells, VASP's r²SCAN+rVV10 gave the saddles' heights over their two ends within 0.008 eV of this program's on average (1.0% of their mean size), and 0.04 eV at worst."], "outcome": "The top is a saddle that was converged on DFT's forces, with a negative curvature along its mode. DFT relaxations from its two sides gave the structures before and after it. Those could stop at 0.05 eV/Å, so either may be a shelf and no true minimum. It's the highest point of a path of several stages, not all of which DFT followed.", "top_above_the_reactants_eV": {"covered": {"rev-vdW-DF2": 2.77, "r²SCAN+rVV10": 2.84, "optB88-vdW": 2.87, "RPBE": 3.49, "range": "0.72 eV, 24% of their mean size (0.10 eV without RPBE)"}, "clean": {"rev-vdW-DF2": 0.15, "r²SCAN+rVV10": 0.18, "optB88-vdW": 0.11, "RPBE": 0.11}}, "top_above_the_products_eV": {"covered": {"rev-vdW-DF2": 1.72, "r²SCAN+rVV10": 1.72, "optB88-vdW": 1.65, "RPBE": 1.8, "range": "0.15 eV, 9% of their mean size (0.07 eV without RPBE)"}, "clean": {"rev-vdW-DF2": 0.19, "r²SCAN+rVV10": 0.23, "optB88-vdW": 0.18, "RPBE": 0.23}}, "reaction_energy_eV": {"covered": {"rev-vdW-DF2": 1.06, "r²SCAN+rVV10": 1.12, "optB88-vdW": 1.22, "RPBE": 1.69, "range": "0.63 eV, 50% of their mean size (0.16 eV without RPBE)", "signs": "agree"}, "clean": {"rev-vdW-DF2": -0.03, "r²SCAN+rVV10": -0.05, "optB88-vdW": -0.07, "RPBE": -0.12}}, "rise_of_the_top_from_the_clean_face_eV": {"rev-vdW-DF2": 2.79, "r²SCAN+rVV10": 2.86, "optB88-vdW": 2.77, "RPBE": 3.21, "range": "0.44 eV, 15% of their mean size (0.09 eV without RPBE)", "signs": "agree"}, "rates": {"about": "By transition-state theory, at kT/h over the highest in free energy of the top and the two sides, with no tunnelling, diffusion or count of equivalent paths. Where two fragments meet, a constant is per site, and is to be multiplied by both coverages. The adsorbate's atoms vibrate harmonically on a rigid slab, with imaginary modes and those under 50 cm⁻¹ raised to that, which understates the entropy of what is loosely bound. They leave out the layer's own vibrations and the entropy of its arrangements.", "°C": [200, 300, 400], "forward": {"rev-vdW-DF2_zero_point_change_to_the_top_eV": -0.1, "rev-vdW-DF2_prefactor_over_the_top_at_300_°C_per_s": "5.7e+11", "log10_rate_constant_per_s": {"rev-vdW-DF2": [-16.8, -11.8, -8.3], "r²SCAN+rVV10": [-17.5, -12.4, -8.8], "optB88-vdW": [-17.8, -12.6, -9.0], "RPBE": [-24.4, -18.0, -13.6], "range": [7.6, 6.2, 5.3], "range_without_RPBE": [1.0, 0.8, 0.7]}}, "backward": {"rev-vdW-DF2_zero_point_change_to_the_top_eV": -0.02, "rev-vdW-DF2_prefactor_over_the_top_at_300_°C_per_s": "3.1e+12", "log10_rate_constant_per_s": {"rev-vdW-DF2": [-5.5, -2.4, -0.2], "r²SCAN+rVV10": [-5.6, -2.4, -0.2], "optB88-vdW": [-4.8, -1.8, 0.3], "RPBE": [-6.4, -3.1, -0.8], "range": [1.6, 1.3, 1.1], "range_without_RPBE": [0.8, 0.6, 0.5]}}}, "in_rev-vdW-DF2": {"apart": {"Mo(Cp)*": "Mo to 4 Mo; Mo to a spectator's O", "Mo*": "Mo to 4 Mo; Mo to a spectator's O (×2)", "(Cp)*": "C to 1 Mo (×3); C to 2 Mo (×2)"}, "along_the_path": {"before": {"eV_against_the_top_on_the_structures_mesh": -0.53, "parting_Mo1–C6_Å": 2.33, "bonded": "Mo to 4 Mo; C to 1 Mo (×2); C to 3 Mo; Mo to a spectator's O (×2)"}, "top": {"eV_against_the_top_on_the_structures_mesh": 0.0, "parting_Mo1–C6_Å": 2.58, "bonded": "Mo to 4 Mo; C to 1 Mo (×3); C to 2 Mo (×2); Mo to a spectator's O (×2)"}, "after": {"eV_against_the_top_on_the_structures_mesh": -0.46, "parting_Mo1–C6_Å": 3.63, "bonded": "Mo to 4 Mo; C to 1 Mo (×4); C to 2 Mo; Mo to a spectator's O (×2)"}}, "at_the_top": {"bonds_to_the_slab_Å": {"Mo1–Mo(s)": [2.5, 2.63, 2.65, 2.99], "C2–Mo(s)": [2.36], "C4–Mo(s)": [2.37, 2.57], "C6–Mo(s)": [2.37, 2.66], "C8–Mo(s)": [2.65], "C10–Mo(s)": [2.52]}, "own_bonds_Å": {"C2–C4": 1.45, "Mo1–C6": 2.58, "C4–C6": 1.49, "Mo1–H7": 2.04, "C6–H7": 1.18, "C6–C8": 1.48, "C2–C10": 1.42, "C8–C10": 1.41}, "bader_charge_e": 0.41, "bader_charges_e": {"Mo1": 0.91, "C2": -0.15, "C4": -0.23, "C6": -0.28, "C8": -0.12, "C10": -0.09}, "work_function_eV": {"the_layer_alone": 5.94, "with_it": 4.74}, "wavenumbers_cm-1": "121 143 148 178 203 215 225 276 311 531 558 739 791 810 821 859 873 925 932 1013 1052 1077 1120 1151 1225 1314 1380 1400 2073 3117 3131 3141 3156", "to_the_nearest_spectators_Å": ["Mo1–O(l) 1.98", "Mo1–O(l) 2.23", "H5–O(l) 2.09"], "structure_Å": "Mo1 0.00 0.00 1.71; C2 -4.85 0.26 2.45; H3 -5.76 -0.25 2.74; C4 -3.60 -0.40 2.10; H5 -3.44 -1.45 2.33; C6 -2.49 0.59 2.10; H7 -1.62 0.40 2.88; C8 -3.20 1.87 2.35; H9 -2.71 2.82 2.52; C10 -4.56 1.64 2.59; H11 -5.27 2.41 2.86; Mo(s) -0.95 -1.63 -0.12; Mo(s) -1.66 1.02 -0.08; Mo(s) 1.83 -1.55 -0.06; Mo(s) 1.11 1.10 -0.23; Mo(s) -4.35 0.82 0.21; Mo(s) -3.64 -1.66 -0.14; O(l) 0.41 -1.92 1.45; O(l) 2.18 0.12 1.24; O(l) -2.30 -2.62 1.04"}}, "notes": ["Mo(Cp)* is bound differently on the clean face (Mo to 4 Mo; C to 1 Mo; C to 2 Mo (×4)), so the two faces' values are of unlike states."], "doubts": ["Some of these results are doubtful; see the notes after them."], "notes_on_the_results": {"doubts": ["Mo(Cp)* on the clean face has a ring that lies on the slab, and holds its Mo by only one carbon, so it's well on the way to splitting.", "On a rigid slab the saddle has no imaginary mode, so its lowest one is left out of the rates."]}, "run_times": ["a search for a fragment's layers with the learned potential PET-MAD (89 atoms): 1,288 s on 16 vCPUs (AMD EPYC).", "anneals by molecular dynamics, and relaxations with a learned potential, and not DFT (76 atoms): 125 s on one shared H100.", "relaxations with a learned potential, and not DFT (76 atoms): 2 s on one shared H100.", "rev-vdW-DF2 relaxation of a slab in our DFT code, 5 runs (76 atoms): 40 to 182 s each on 16 vCPUs (AMD EPYC, Intel Xeon).", "rev-vdW-DF2 single point on a slab in our DFT code, with a search for lower electronic states, 4 runs (76 to 87 atoms): 20 to 434 s each on 16 vCPUs (AMD EPYC).", "a search for a fragment's poses with the learned potential PET-MAD (75 atoms): 452 s on 16 vCPUs (AMD EPYC).", "a search for a step's saddles with the learned potential PET-MAD, 2 runs (75 to 87 atoms): 619 to 1,838 s each on 16 vCPUs (AMD EPYC).", "a search for a fragment's poses among spectators with the learned potential PET-MAD (87 atoms): 300 s on 16 vCPUs (Intel Xeon).", "rev-vdW-DF2 search for a saddle and its ends in our DFT code, with the learned potential PET-MAD choosing the steps (87 atoms): 5,994 s on 16 vCPUs (AMD EPYC).", "r²SCAN+rVV10 single point on a slab in our DFT code, with a search for lower electronic states, 2 runs (76 to 87 atoms): 150 to 273 s each on 16 vCPUs (AMD EPYC).", "optB88-vdW single point on a slab in our DFT code, with a search for lower electronic states, 2 runs (76 to 87 atoms): 68 to 226 s each on 16 vCPUs (AMD EPYC, Intel Xeon).", "RPBE single point on a slab in our DFT code, with a search for lower electronic states, 2 runs (76 to 87 atoms): 35 to 67 s each on 16 vCPUs (AMD EPYC, Intel Xeon).", "rev-vdW-DF2 force constants of an adsorbate by finite differences in our DFT code, 2 runs (87 atoms): 1,092 to 1,735 s each on 16 vCPUs (Intel Xeon)."]}